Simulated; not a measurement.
{"formula": "Y3ScO6", "space_group": "Ia-3", "property": "core-level shift in X-ray photoemission", "of": {"line": "O 1s", "reference": "IrO₂, in space group 136"}, "method": {"name": "r²SCAN without spin–orbit coupling, with a core electron taken out of one atom in a supercell of 40 atoms, and the valence electrons relaxed (ΔSCF). Our own script subtracts the reference crystal's result", "program": "VASP 6.6.1, with our DFT code and pydefect 0.10.1 for a charged supercell's images", "known_error": "In our tests on 16 lines of oxides with a gap, 11 shifts were 0.4 to 1.5 eV above the measured ones, by 1.1 on average, and the others, which were Ti's and those of the narrow-gap Bi₂O₂Se, were up to 0.8 below them."}, "notes": ["The hole leaves the supercell charged. The screening part includes a correction of +0.65 eV for its periodic images, with the electrons' permittivity of 3.9 that our DFT code gives in r²SCAN.", "Counted from the valence band's top, as the known error's measurements of such crystals are too, a shift tells as much of that top as of the atom's charge. Counted from the Fermi level, as most spectra are, the line would lie higher by up to that top's real distance from the conduction band. The top is r²SCAN's, whose error differs between kinds of state, so a small shift between two crystals with unlike tops may be the functional's.", "A positive shift is a higher binding energy than the reference's. The initial-state part is from the level's depth in the ground state, and the screening part is positive where the hole is screened less well than in the reference. Satellites, vibrations and surfaces are left out.", "The level's depth is from the crystal's own cell, and the screening part from two runs of the supercell with the same settings, with the hole and without. There the hole's atom is a species of its own, and the others may have softer PAW files.", "The reference was calculated at its measured structure.", "The remaining notes are on the crystal's structure and ground state.", "The gap in r²SCAN is typically 20 to 30% too narrow, by our tests."], "caution": "The crystal's structure or ground state is in some doubt; see the notes after the results.", "values": {"binding_energy_from_the_valence_band_top_eV": 527.47, "binding_energy_shift_eV": -2.53, "initial_state_part_eV": -4.18, "screening_part_eV": 1.65, "counted_from": "the valence band's top", "reference_counted_from": "the Fermi level"}, "structure": {"cell": {"a": 10.421}, "sites": [["Y", "24d", 0.2856, 0, 0.25], ["Sc", "8a", 0, 0, 0], ["O", "48e", 0.0921, 0.1357, 0.6277]], "relaxed_in": "r²SCAN", "starting_structure": "an ordered model of a disordered alloy, made by putting other elements into a structure from the Materials Project or the Crystallography Open Database and relaxing it with the learned potential PET-OMat"}, "ground_state": {"method": "r²SCAN", "program": "our DFT code", "energy_above_hull_meV_per_atom": 29, "magnetic_order": "none"}, "notes_on_the_results": {"notes": ["The remaining notes are on the crystal's structure and ground state.", "The crystal lies 29 meV per atom above another structure of this formula, one built by analogy with a form of Ho₃ScO₆, in space group R-3."]}, "run_times": {"this_property": ["Our DFT code, r²SCAN DFPT permittivity and Born charges with their ground state (40 atoms, 3×3×3 k-mesh, further k-points of its own for the field's response): 36 s on 16 vCPUs (AMD EPYC).", "pydefect, image-charge correction: 2 s on 4 vCPUs (AMD EPYC).", "Its runs, timed or not, include those on its reference."]}}